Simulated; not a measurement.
{"formula": "CdSeO3", "space_group": "P2_1/c", "property": "refractive index and optical absorption", "method": {"name": "r²SCAN by independent particles, moved to HSE06's gap, without excitons, local fields, phonons or spin–orbit coupling", "program": "dft", "known_error": "In our tests on 54 crystals with direct gaps over 1.2 eV, it missed the refractive index measured below the gap by 3% on average, while Abbe numbers were about a quarter too high, and absorption near the edge was often only half the measured."}, "notes": ["The remaining notes are on the crystal's structure and ground state.", "The gap in r²SCAN is typically 20 to 30% too narrow, by our tests."], "values": {"refractive_index_at_long_wavelengths": 1.84, "electronic_permittivity": 3.38, "refractive_index_at_589_nm": 1.87, "refractive_index_at_589_nm_by_polarisation": {"along c": 1.84, "along b": 1.85, "perpendicular to the bc plane": 1.93}, "birefringence_at_long_wavelengths": 0.083, "birefringence_at_589_nm": 0.089, "abbe_number": 35, "onset_of_direct_absorption_at_1_per_μm_eV": 5.23, "onset_above_band_gap_eV": 0.1, "onset_of_direct_absorption_at_10_per_μm_eV": 5.63, "direct_absorption_at_589_nm_per_μm": 0, "efficiency_of_an_ideal_solar_cell_0.5_μm_thick_by_direct_absorption_percent": 0.0}, "structure": {"cell": {"a": 5.741, "b": 12.961, "c": 8.667, "beta": 101.62}, "sites": [["Cd", "4e", 0.1186, 0.2453, 0.1512], ["Cd", "4e", 0.3162, 0.5768, 0.1102], ["Se", "4e", 0.0823, 0.5245, 0.7333], ["Se", "4e", 0.475, 0.6698, 0.515], ["O", "4e", 0.04, 0.5956, 0.2729], ["O", "4e", 0.0964, 0.0784, 0.6522], ["O", "4e", 0.2619, 0.7361, 0.9924], ["O", "4e", 0.2697, 0.2373, 0.9168], ["O", "4e", 0.3412, 0.5182, 0.867], ["O", "4e", 0.4668, 0.1529, 0.1683]], "relaxed_in": "r²SCAN", "starting_structure": "a measured one from the Crystallography Open Database"}, "ground_state": {"method": "r²SCAN", "program": "dft", "energy_above_hull_meV_per_atom": 0, "magnetic_order": "none"}, "notes_on_the_results": {"notes": ["Every transition is moved up by 0.96 eV, which makes the least direct gap 5.14 eV, as in HSE06. That is also its band gap.", "The transition across r²SCAN's least direct gap, at Γ, is weak: its Kane energy 2|p|²/m is 0.25 eV, as a mean over polarisations. The first transition at that point whose mean Kane energy is 1 eV or more lies 0.78 eV higher.", "Some polarisation reaches 1 per μm at 5.15 eV, and at 5.37 eV all of them do, a spread of 0.22 eV. The first polarisation lies along b and the last at 37° from a, 90° apart.", "Up to 12 eV, the mean ε₂, smoothed by 0.1 eV, has peaks of 4.3 at 6.9 eV and 2.9 at 10.9 eV.", "The onsets share the error of HSE06's gap. In our tests on crystals other than halides to which it gave 4 to 6 eV, HSE06 missed 14 measured band gaps by 0.4 eV on average, nearly always too narrow, and 28 edges of absorption by as much, either way."]}, "run_times": {"this_property": ["HSE06 single point with band energies (40 atoms, 12 k-points, bands at 6 k-points): 49 s on 32 vCPUs (Intel Xeon).", "r²SCAN single point with independent-particle optics (40 atoms, 36 k-points, 18-point k-mesh for the optics, 346 bands, k·p interpolation between the k-points): 2.2 min on 16 vCPUs (Intel Xeon).", "r²SCAN single point with independent-particle optics (40 atoms, 36 k-points, 1 k-point for the optics, 72 empty bands): 27 s on 16 vCPUs (AMD EPYC).", "Together these used 69 vCPU-minutes."]}}